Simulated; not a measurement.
{"formula": "HoMn12", "space_group": "I-4m2", "property": "Bader charges", "method": {"name": "r²SCAN, with Bader's analysis of the density", "program": "our DFT code", "known_error": "In our tests on ten compounds of lanthanides with 4f in the core, our DFT code's charge on the lanthanide was 0.03 to 0.08 e higher than VASP's, and no other element's differed by more."}, "notes": ["Sites are numbered by element in the order of the structure's list, and are given only where an element's atoms differ by 0.05 e or more.", "A Bader charge is not an oxidation state: in a salt it's usually smaller, and in an alloy it also counts how the atoms share the space.", "Our own script averages the atoms' charges, and gives any maximum of the density on a bond between two like atoms of a non-metal or metalloid to those atoms.", "Electrons between the atoms, as in an electride, count as an atom's unless the density has a maximum there.", "The remaining notes are on the crystal's structure and ground state.", "Ho is calculated as trivalent, with its 4f electrons held in the core, so their moment and levels are left out. Its PAW file is pslibrary's, regenerated with an added f projector that was set by agreement with VASP.", "r²SCAN can give a metal moments that are too large, or that the real one lacks, and can choose the wrong order.", "r²SCAN's large moments on Mn made several metals' volumes over 5% too large in our tests."], "caution": "The crystal's structure or ground state is in some doubt; see the notes after the results.", "structure": {"cell": {"a": 9.043, "c": 5.031}, "sites": [["Ho", "2a", 0, 0, 0], ["Mn", "8h", 0.2463, 0.7463, 0.25], ["Mn", "8i", 0.2235, 0, 0.5275], ["Mn", "8i", 0.3516, 0, 0.036]], "relaxed_in": "r²SCAN", "starting_structure": "a measured one from the Crystallography Open Database"}, "values": {"mean_charges_e": {"Ho": 1.54, "Mn": -0.13}, "charges_of_unlike_sites_e": {"Mn1": -0.25, "Mn2": -0.19, "Mn3": 0.05}, "mean_basin_volumes_Å3": {"Ho": 17.0, "Mn": 15.7}}, "ground_state": {"method": "r²SCAN", "program": "our DFT code", "energy_above_hull_meV_per_atom": 14, "magnetic_order_without_4f_moments": "antiferromagnetic", "kind_of_order_is_decided_in_this_method": false}, "notes_on_the_results": {"notes": ["The remaining notes are on the crystal's structure and ground state.", "Its volume ends 18% larger than in the measured structure from which it began, which is beyond the usual error.", "The crystal's relaxation began in space group I4/mmm with 13 atoms in the primitive cell, and didn't keep that symmetry.", "The magnetic order is undecided, since the runs disagree on how the lowest states rank.", "Against the structure on which the magnetic orders were first compared, the lowest one's relaxation strains the crystal by up to 1.9% and shifts atoms by up to 0.18 Å."]}, "run_times": {"this_property": ["Our DFT code, r²SCAN single point with Bader charges (26 atoms, 250 k-points, spin-polarised): 97 s on 16 vCPUs (AMD EPYC)."]}}